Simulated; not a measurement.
{"formula": "Mg", "space_group": "P6_3/mmc", "property": "relaxed structure and ground state", "method": {"name": "BEEF-vdW", "program": "VASP 6.6.1", "in_general": "The crystal is relaxed with density functional theory in VASP, a plane-wave PAW code, using BEEF-vdW, a nonlocal van der Waals functional that was trained on molecules, solids and surfaces, with spin. DFT starts from a learned potential's guess (PET-MAD or PET-OMat) where that lies near the starting structure, and from the starting structure too where the guess goes far. A few collinear magnetic orders are tried wherever a moment survives, and the relaxation keeps the starting symmetry unless such an order lowers it. All this is at 0 K, for perfectly ordered crystals, without zero-point energy, spin–orbit coupling or a Hubbard U. VASP gives the energies, forces and stresses, and our own optimiser moves the atoms and the cell, with the stress corrected for the finite cutoff."}, "values": {"volume_Å3_per_atom": 23.0, "density_g_per_cm3": 1.75, "formation_energy_eV_per_atom": 0.0, "band_gap_eV": 0.0, "magnetic_order": "none"}, "structure": {"cell": {"a": 3.186, "c": 5.232}, "sites": [["Mg", "2c", "1/3", "2/3", 0.25]], "relaxed_in": "BEEF-vdW", "starting_structure": "a measured one from the Crystallography Open Database", "before_relaxation": {"space_group": "P6_3/mmc", "cell": {"a": 3.209, "c": 5.21}, "sites": [["Mg", "2c", "1/3", "2/3", 0.25]]}}, "measured": ["Measured at 298 K: a = 3.209 Å and c = 5.210 Å (Straumanis, Journal of Applied Physics, 1949; COD 9012001). The relaxed volume is 1.0% smaller."], "notes_on_the_results": {"notes": ["Relaxed Mg: space group P6_3/mmc, 2 atoms in the primitive cell, 23.00 Å³ per atom, 1.75 g/cm³", "Neighbours: Mg has 12 Mg (6 at 3.19 and 6 at 3.20 Å) [anticuboctahedron].", "Formation energy: 0.000 eV per atom, from hcp Mg (space group P6_3/mmc).", "Magnetism: no moments survive from a start with parallel spins.", "Band gap (BEEF-vdW): none, so it is a metal. The density of states at the Fermi level, averaged over about 0.1 eV, is 0.39 per eV per atom."]}, "run_times": {"this_calculation": ["VASP, BEEF-vdW single point (2 atoms, 144 k-points, spin-polarised, light settings): 13 s on 16 vCPUs (AMD EPYC).", "The learned potential PET-OMat, finite-difference Hessian to precondition DFT's relaxation, 2 runs (2 atoms): 11 to 17 s each on 4 vCPUs (AMD EPYC).", "VASP, BEEF-vdW relaxation, 2 runs (2 atoms): 44 s (1,176 k-points, 3 steps) and 76 s (3,179 k-points, 4 steps) on 16 vCPUs (AMD EPYC).", "VASP, BEEF-vdW single point with band energies (2 atoms, 1,152 k-points, bands at 218 k-points): 27 s on 16 vCPUs (AMD EPYC).", "Together these used 45 vCPU-minutes."]}}